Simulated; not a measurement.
{"formula": "MoBr6", "space_group": "R-3", "property": "relaxed structure and formation energy", "method": {"name": "r²SCAN+rVV10", "program": "dft", "known_error": "On crystals of molecules or chains in our tests, it missed measured formation enthalpies by 0.07 eV per atom and volumes by 3% on average. Its competing phases and elements may have used any of our builds. Put on one zero, their energies agreed within 0.13 meV per atom in nine of ten, but about one magnetic run in fifty ended in another state."}, "notes": ["A learned potential took the relaxation's first steps, and DFT finished it. No distortion of lower symmetry was looked for, except any that an order of spins or orbitals brings, so the crystal may be unstable against one.", "The hull is built from a list of measured and predicted phases of these elements, in the same method. Most of those were relaxed by a learned potential and then loosely by DFT, which in a few left the potential's cell as it was.", "In our tests the cohesive energies of 22 transition metals missed by 0.4 eV per atom on average, and a compound carries its elements' errors in proportion.", "The cohesive energy is relative to free atoms, and not to free molecules.", "The formation energy is relative to bcc Mo and solid Br₂."], "caution": "Some of these results are doubtful; see the notes after them.", "values": {"formation_energy_eV_per_atom": -0.496, "energy_above_hull_meV_per_atom": 2, "cohesive_energy_eV_per_atom": 2.62, "band_gap_eV": 0.39, "gap_is_direct": true, "least_direct_gap_eV": 0.39, "density_g_per_cm3": 4.79, "volume_Å3_per_atom": 28.52, "magnetic_order": "none", "dimensions_of_bonding": 0, "is_polar": false, "nearest_neighbours_Å": {"Mo–Br": 2.46}, "neighbours": {"Mo": "6 Br at 2.46 Å [MoBr₆ octahedron]", "Br": "1 Mo at 2.46 Å"}, "lowest_mixture_of_other_formulas": [{"formula": "MoBr5", "space_group": "P-1", "share_of_atoms": 0.857, "formation_energy_eV_per_atom": -0.581, "structure_is_by_analogy": true}, {"formula": "Br2", "share_of_atoms": 0.143}], "energy_above_that_mixture_meV_per_atom": 2}, "structure": {"cell": {"a": 6.327, "c": 17.281}, "sites": [["Mo", "3a", 0, 0, 0], ["Br", "18f", 0.0017, 0.3194, 0.082]], "relaxed_in": "r²SCAN+rVV10", "before_relaxation": {"source": "a calculated one from the Open Quantum Materials Database", "space_group": "R-3", "cell": {"a": 6.517, "c": 17.373}, "sites": [["Mo", "3a", 0, 0, 0], ["Br", "18f", 0.002, 0.3125, 0.0821]]}}, "notes_on_the_results": {"notes": ["With a gap as narrow as this crystal's, r²SCAN+rVV10 can put the wrong valley lowest, as it does in Ge.", "The strongest bonds, judged by their lengths, form separate MoBr₆ groups, and the shortest contact between those is Br–Br at 3.57 Å.", "Another structure of this formula, one built by analogy with a form of MoCl₆, in space group P-31m, lies 2 meV per atom below the crystal, which counts as a tie, and has nearly the same volume.", "The relaxed crystal is itself among the listed phases, one built by analogy with a form of WBr₆.", "No moments survive from a start with parallel spins.", "The band gap is direct, at Γ.", "In r²SCAN+rVV10, a gap as narrow as this crystal's is often half the real one, or less."]}, "run_times": {"relaxation_and_ground_state": ["The learned potential PET-MAD, first guess at the structure, which DFT may not use (7 atoms): 17 s on 4 vCPUs (AMD EPYC).", "r²SCAN+rVV10 single point, 4 runs (7 atoms): from 6 s (4×4×4 k-mesh, light settings) to 11 s (6×6×6 k-mesh) on 4 vCPUs (Intel Xeon), summing to 34 s.", "r²SCAN+rVV10 relaxation, 2 runs (7 atoms): 8 s (98 k-points, 7 steps) and 8 s (6×6×6 k-mesh, 4 steps) on 16 vCPUs (Intel Xeon).", "r²SCAN+rVV10 single point with band energies (7 atoms, 5×5×5 k-mesh, bands at 145 k-points): 9 s on 16 vCPUs (Intel Xeon).", "r²SCAN+rVV10 single point with band energies (7 atoms, 5×5×5 k-mesh, bands at 3 k-points): 8 s on 4 vCPUs (Intel Xeon).", "Together these used 11 vCPU-minutes."]}}